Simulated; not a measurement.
{"formula": "CaNi3Ga2", "space_group": "P6/mmm", "property": "plasma frequency and Fermi velocity", "method": {"name": "r²SCAN", "program": "The DFT code and BoltzTraP2 26.3.1", "known_error": "In our tests on 28 metals, its plasma frequencies missed the measured ones by 13% in the median and were mostly too high, most of all in the magnets Fe and FeSn, at 1.7 and 2.6 times the measured."}, "notes": ["BoltzTraP2 interpolated the bands from 468 irreducible k-points. The sums over the Fermi surface are at 300 K, without spin–orbit coupling. The plasma frequency is Drude's, unscreened. All electrons are taken to have one mean free path λ, which isn't calculated. Correlations that make electrons heavier are left out."], "values": {"plasma_frequency_eV": 4.85, "rms_fermi_velocity_1e5_m_per_s": 6.88, "resistivity_times_mean_free_path_1e-16_ohm_m2": 15.6, "lowest_plasma_frequency_eV": 2.62, "highest_plasma_frequency_eV": 7.55, "resistivity_times_mean_free_path_along_best_axis_1e-16_ohm_m2": 7.01, "resistivity_times_mean_free_path_along_worst_axis_1e-16_ohm_m2": 40.5}, "structure": {"cell": {"a": 5.219, "c": 3.763}, "sites": [["Ca", "1a", 0, 0, 0], ["Ni", "3g", 0.5, 0, 0.5], ["Ga", "2c", "1/3", "2/3", 0]], "relaxed_in": "r²SCAN", "starting_structure": "a calculated one from the Open Quantum Materials Database"}, "ground_state": {"method": "r²SCAN", "program": "dft", "energy_above_hull_meV_per_atom": 0, "magnetic_order": "none"}, "notes_on_the_results": {"notes": ["The plasma frequency is 2.62 eV in the ab plane and 7.55 along c, with a root mean square of 4.85. On their own k-mesh, these sums have 0.28 states per eV and atom at the Fermi level.", "The resistivity times λ is 40.5 × 10⁻¹⁶ Ω m² in the ab plane and 7.01 along c, with a harmonic mean of 15.6."]}, "run_times": {"this_property": ["r²SCAN single point with band energies, 4 runs (6 atoms, 704 k-points): from 10 s (bands at 210 k-points) to 30 s (bands at 320 k-points) on 4 vCPUs (AMD EPYC), summing to 74 s.", "r²SCAN single point with band energies (6 atoms, 704 k-points, bands at 468 k-points): 6 s on 16 vCPUs (AMD EPYC).", "BoltzTraP2, band interpolation and Boltzmann transport, 3 runs (6 atoms, 6 bands): from 7 s (210 irreducible k-points) to 10 s (468 irreducible k-points) on 4 vCPUs (Intel Xeon), summing to 25 s.", "Together these used 8.2 vCPU-minutes."]}}